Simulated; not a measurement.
{"formula": "Bi2S3", "space_group": "Pnma", "property": "how the gap and the moments change with volume and pressure", "method": {"name": "a calculation under pressure, starting from the crystal as relaxed in r²SCAN+rVV10", "program": "our DFT code", "run_in": "r²SCAN+rVV10", "as_run": ["Our DFT code calculated the response to pressure, in r²SCAN+rVV10."], "in_general": "The crystal is held at 2% less and more volume, or 1% if its gap is narrow, with its shape and atoms relaxed, in the ground state's own method and magnetic order. The gap is that method's own, and not a hybrid's. No slope counts where the two sides differ widely, as when another band edge or spin state takes over. Our DFT code or VASP gives each cell's forces, stress, moments and levels. Our DFT code relaxes the atoms, and our own scripts do so for VASP, whose stress they correct for its cutoff. They also choose the cells and take differences."}, "notes": ["These calculations were built for searches that have targets. A number that is said to meet or count for no target, or not to be judged, is one that we don't rely on."], "values": {"gap's_slope_with_the_logarithm_of_the_volume_in_eV": null, "gap's_slope_with_pressure_in_meV_per_GPa": null, "least_direct_gap's_slope_with_the_logarithm_of_the_volume_in_eV": 1.78, "growth_of_the_moments_for_1%_more_volume_in_%": null, "bulk_modulus_under_hydrostatic_pressure_in_GPa": 34}, "structure": {"cell": {"a": 11.361, "b": 3.987, "c": 11.076}, "sites": [["Bi", "4c", 0.0132, 0.25, 0.1742], ["Bi", "4c", 0.3393, 0.25, 0.9672], ["S", "4c", 0.0491, 0.25, 0.6286], ["S", "4c", 0.2141, 0.25, 0.3067], ["S", "4c", 0.3784, 0.25, 0.5573]], "relaxed_in": "r²SCAN+rVV10", "starting_structure": "a measured one from the Crystallography Open Database"}, "notes_on_the_results": {"notes": ["Our DFT code calculated the response to pressure, in r²SCAN+rVV10.", "Under pressure: with 2% less and more volume (steps of 0.02 in ln V), and the shape and atoms relaxed, the pressure changes by +0.74 and −0.61 GPa, which is a bulk modulus of 33.7 GPa. Each 1% of volume changes a by 0.59%, b by 0.13% and c by 0.28%.", "The r²SCAN+rVV10 gap changes by −71 meV when squeezed and by +44 meV when stretched. Those make no single slope, as the bottom of the conduction bands moves to another k-point when stretched. The squeezed side alone gives a dE/d ln V of 3.53 eV and the stretched side 2.20, and neither counts for a target.", "The least direct gap changes by −38 meV when squeezed and by +34 meV when stretched, so its dE/d ln V is 1.78 eV and its dE/dP is −52.9 meV per GPa."]}, "run_times": {"this_calculation": ["Our DFT code, r²SCAN+rVV10 relaxation in a fixed cell, 8 runs (20 atoms, 90 k-points): from 50 s (3 steps) to 4.0 min (7 steps) on 16 vCPUs (Intel Xeon), summing to 20 min.", "Our DFT code, r²SCAN+rVV10 single point with band energies, 3 runs (20 atoms, 20 k-points): from 15 s (bands at 27 k-points) to 42 s (bands at 26 k-points) on 16 vCPUs (Intel Xeon), summing to 82 s.", "Together these used 5.7 vCPU-hours."]}}